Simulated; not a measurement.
{"formula": "VF5", "space_group": "Pnma", "property": "lattice thermal conductivity", "of": {"temperature_K": 300}, "method": {"name": "harmonic phonons by finite displacements in r²SCAN+rVV10", "program": "Our DFT code for the forces and phonopy 4.13 for the interpolation, with our own scripts for the force constants and sums", "known_error": "In our tests of r²SCAN, 11 of 136 crystals with a measured structure had an imaginary mode, and in 7 crystals whose lowest mode was at 20i to 73i cm⁻¹, VASP's lay within 9 cm⁻¹ of it."}, "notes": ["The remaining notes are on the crystal's structure and ground state.", "A crystal with this formula and space group has been made, but this one began from another, predicted structure, and needn't have the same arrangement of atoms.", "The gap of a halide in r²SCAN+rVV10 is typically 25 to 35% too narrow, by our tests."], "caution": "Some of these results are doubtful; see the notes after them.", "values": {"conductivity_W_per_m_K": null}, "structure": {"cell": {"a": 5.124, "b": 8.302, "c": 7.693}, "sites": [["V", "4c", 0.2347, 0.25, 0.0643], ["F", "4c", 0.0343, 0.25, 0.531], ["F", "4c", 0.0572, 0.25, 0.879], ["F", "4c", 0.4295, 0.25, 0.2943], ["F", "8d", 0.234, 0.0443, 0.1025]], "relaxed_in": "r²SCAN+rVV10", "starting_structure": "a calculated one from the Materials Project"}, "ground_state": {"method": "r²SCAN+rVV10", "program": "our DFT code", "energy_above_hull_meV_per_atom": 10, "magnetic_order": "none"}, "notes_on_the_results": {"notes": ["No conductivity was calculated, since the Boltzmann equation needs every phonon to be real.", "There are imaginary modes at 6 of the 8 wavevectors that were calculated. The lowest calculated mode is 42i cm⁻¹ at Γ. It has 98% of its kinetic energy on F. F moves furthest. So the crystal would distort at 0 K, unless zero-point motion prevents it. Heat can make such a structure stable, which harmonic phonons can't show.", "The remaining notes are on the crystal's structure and ground state.", "The crystal lies 10 meV per atom above another structure of this formula, a measured one (COD 1533109) in space group Pnma too but with its atoms arranged differently."]}, "run_times": {"this_property": ["Our DFT code, r²SCAN+rVV10 single point (24 atoms, 64 k-points): 33 s on 4 vCPUs (Intel Xeon).", "Our DFT code, r²SCAN+rVV10 single point, 91 runs: from 7 s (24 atoms, 64 k-points) to 2.9 min (48 atoms, 32 k-points) on 16 vCPUs, summing to 71 min.", "Our DFT code, r²SCAN DFPT permittivity and Born charges with their ground state (24 atoms, 45 k-points, further k-points of its own for the field's response): 11 s on 16 vCPUs (AMD EPYC).", "phonopy, phonon spectrum and thermal properties from given force constants (24 atoms): 5 s on 4 vCPUs (AMD EPYC).", "phonopy, phonon density of states from given force constants (24 atoms): 3 s on 4 vCPUs (AMD EPYC).", "Together these used 19 vCPU-hours."]}}